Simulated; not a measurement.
{"formula": "Au", "space_group": "Fm-3m", "property": "the elastic constants, and the bulk, shear and Young's moduli", "method": {"name": "small strains, starting from the crystal as relaxed in rVV10", "program": "VASP 6.6.1", "run_in": "rVV10", "as_run": ["VASP strained the relaxed crystal, in rVV10."], "in_general": "The cell is strained slightly along each independent direction, its atoms are relaxed, and the elastic constants are read from the stresses, in the ground state's own method and magnetic order. The moduli are Hill's means for a dense polycrystal at 0 K. They say how a perfect crystal gives at first, and nothing of when it yields or breaks. Our DFT code, VASP or ABINIT gives the forces and stresses, and our own scripts fit the constants to them. Outside our DFT code they also relax the atoms, and they correct VASP's stress for its cutoff."}, "notes": ["VASP strained the relaxed crystal, in rVV10."], "structure": {"cell": {"a": 4.202}, "sites": [["Au", "4a", 0, 0, 0]], "relaxed_in": "rVV10", "starting_structure": "a measured one from the Crystallography Open Database"}, "values": {"bulk_modulus_in_GPa": 133, "shear_modulus_in_GPa": 17, "Young's_modulus_in_GPa": 48}, "notes_on_the_results": {"notes": ["Elastic constants in GPa (atoms relaxed under strains of about 2%): C₁₁ = 145, C₁₂ = 126, C₄₄ = 24.3.", "A polycrystal, by Hill's mean: bulk modulus 133 GPa, shear modulus 16.7 GPa, Young's modulus 48.1 GPa, Poisson's ratio 0.44."]}, "run_times": {"this_calculation": ["The learned potential PET-OMat, finite-difference Hessian to precondition DFT's relaxation, 2 runs (1 atom): 1 s each on 4 vCPUs.", "VASP, rVV10 relaxation in a fixed cell for the elastic constants, 2 runs (1 atom, 27×27×27 k-mesh, 1 step): 88 s to 1.8 min each on 16 vCPUs.", "Together these used 52 vCPU-minutes."]}}